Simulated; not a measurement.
{"formula": "Cr3SBr4Cl3", "space_group": "P3m1", "property": "relaxed structure and formation energy", "method": {"name": "r²SCAN+U+rVV10 (U = 1 eV on Cr)", "program": "dft", "known_error": "On oxides and halides with a U in our tests, it missed measured formation enthalpies by 0.03 eV per atom and volumes by 2% on average. Its competing phases and elements may have used any of our builds. Put on one zero, their energies agreed within 0.13 meV per atom in nine of ten, but about one magnetic run in fifty ended in another state."}, "notes": ["A learned potential took the relaxation's first steps, and DFT finished it. No distortion of lower symmetry was looked for, except any that an order of spins or orbitals brings, so the crystal may be unstable against one.", "The hull is built from a list of measured and predicted phases of these elements, in the same method. Most of those were relaxed by a learned potential and then loosely by DFT, which in a few left the potential's cell as it was.", "The energies of the metals with a U, and of O₂, F₂ and Cl₂, each have a shift that is fitted to measured formation enthalpies.", "A label such as Br1 counts that element's sites, in the structure's order.", "Our list of phases has no other structure of this formula, so none was compared.", "In our tests on five chlorides and bromides, the gap in r²SCAN with a U was up to 1.5 eV too narrow.", "r²SCAN+U+rVV10 can choose the wrong magnetic order, or give one to a crystal that really has none."], "structure": {"cell": {"a": 7.103, "c": 5.898}, "sites": [["Cr", "3d", 0.1639, 0.8361, 0], ["S", "1a", 0, 0, 0.2093], ["Br", "1b", "1/3", "2/3", 0.7366], ["Br", "3d", 0.8355, 0.1645, 0.7511], ["Cl", "3d", 0.4916, 0.5084, 0.2153]], "relaxed_in": "r²SCAN+U+rVV10 (U = 1 eV on Cr)", "before_relaxation": {"source": "a calculated one, made by putting other elements into a structure from the Materials Project or the Crystallography Open Database and relaxing it with the learned potential PET-OMat", "space_group": "P3m1", "cell": {"a": 7.177, "c": 6.489}, "sites": [["Cr", "3d", 0.1637, 0.8363, 0], ["S", "1a", 0, 0, 0.1838], ["Br", "1b", "1/3", "2/3", 0.7566], ["Br", "3d", 0.8372, 0.1628, 0.7743], ["Cl", "3d", 0.4892, 0.5108, 0.1932]]}}, "values": {"formation_energy_eV_per_atom": -1.113, "energy_above_hull_meV_per_atom": 30, "band_gap_eV": 1.79, "gap_is_direct": false, "least_direct_gap_eV": 1.87, "density_g_per_cm3": 3.96, "volume_Å3_per_atom": 23.43, "magnetic_order": "ferromagnetic", "kind_of_order_is_decided_in_this_method": true, "net_moment_μB_per_formula_unit": 9.0, "dimensions_of_bonding": 2, "is_polar": true, "nearest_neighbours_Å": {"Cr–S": 2.36, "Cr–Cl": 2.39, "Cr–Br": 2.5}, "neighbours": {"Cr": "1 S at 2.36 Å, 2 Cl at 2.39 Å and 3 Br (2 at 2.50 and 1 at 2.60 Å) [CrSCl₂Br₃ octahedron, angles 87 to 97°]", "S": "3 Cr at 2.36 Å", "Br1": "3 Cr at 2.60 Å", "Br2": "2 Cr at 2.50 Å (89° apart)", "Cl": "2 Cr at 2.39 Å (98° apart)"}, "shortest_distances_of_other_pairs_Å": {"Cr–Cr": 3.49}, "lowest_mixture_of_other_formulas": [{"formula": "CrBr3", "space_group": "R-3", "share_of_atoms": 0.364, "formation_energy_eV_per_atom": -0.996, "structure_is_from": "the Materials Project"}, {"formula": "CrCl3", "space_group": "R-3", "share_of_atoms": 0.364, "formation_energy_eV_per_atom": -1.428, "structure_is_from": "the Materials Project"}, {"formula": "CrSBr", "space_group": "Pmmn", "share_of_atoms": 0.273, "formation_energy_eV_per_atom": -0.956, "structure_is_from": "the Materials Project"}], "energy_above_that_mixture_meV_per_atom": 30}, "notes_on_the_results": {"notes": ["Through its 1 S, 3 Br and 2 Cl, Cr shares edges with 4 Cr.", "The strongest bonds, judged by their lengths, form layers, and the shortest contact between those is Br–Cl at 3.64 Å.", "The formation energy is relative to Cr's fitted energy, orthorhombic S₈, solid Br₂ and Cl₂'s fitted energy.", "Occupations of the d shells' natural orbitals, out of 1 for each spin, with U = 1 eV on Cr: Cr, majority 0.99 × 3, 0.47, 0.40 and minority 0.26, 0.24, 0.08, 0.07 × 2.", "The band gap is indirect, from K to L. Both edges of the gap belong to the majority spin. The least direct gap within one spin lies at a point near k = (0.39, 0.22, 0). Here k is in the reciprocal axes of the conventional cell."]}, "run_times": {"relaxation_and_ground_state": ["The learned potential PET-OMat, first guess at the structure, which DFT may not use (11 atoms): 5 s on 4 vCPUs (AMD EPYC).", "r²SCAN+U+rVV10 single point, 8 runs: from 11 s (11 atoms, 36 k-points, light settings) to 33 s (11 atoms, 72 k-points, spin-polarised, light settings) on 4 vCPUs (Intel Xeon), summing to 3.1 min.", "r²SCAN+U+rVV10 single point, 10 runs (spin-polarised, light settings): from 7 s to 19 s (both of those: 22 atoms, 24 k-points) on 16 vCPUs, summing to 2.0 min.", "r²SCAN+U+rVV10 relaxation, 5 runs (spin-polarised): from 9 s (11 atoms, 48 k-points, 2 steps) to 34 s (22 atoms, 108 k-points, 3 steps) on 16 vCPUs (Intel Xeon), summing to 93 s.", "r²SCAN+U+rVV10 single point with band energies, 3 runs (11 atoms, 216 k-points, spin-polarised): from 13 s (bands at 12 k-points) to 33 s (bands at 56 k-points) on 16 vCPUs (Intel Xeon), summing to 67 s.", "Together these used 88 vCPU-minutes."]}}